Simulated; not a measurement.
{"formula": "PaCoAu", "space_group": "Cmcm", "property": "orbital make-up of the electronic states", "method": {"name": "r²SCAN, with Löwdin's projections of the states", "program": "our DFT code", "known_error": "In our tests on 61 crystals, our DFT code and VASP agreed within 0.05 eV on a centre and 1 point on a share nine times in ten, but another choice of orbitals often changes a share by 10 to 60% of itself, and typically moves a centre by 0.1 eV, or by 0.3 for an early metal's d and 0.7 for a metal's p."}, "notes": ["Our DFT code projects the states on free atoms' orbitals, made orthogonal by Löwdin's method, and our own script averages over energy, so counts and shares are approximate.", "A shell's centre is the mean energy of the middle 80% of its filled states, over all its element's atoms, and its marks are the means around their 10% and 90% points. Its count includes its share of the bonds, so a formally empty shell has one too.", "Energies are from the Fermi level, and states are counted down to −12 eV, or −17 for Pa 6d. A shell may have gaps between its marks, so its centre is a mean and needn't be a level. Weight in a distant band can pull a mark far out, and the centre too.", "In reality the 5f states of Pa are much changed by spin–orbit coupling and by correlation, which are left out, so their figures are only a rough guide.", "Densities of states are of both spins, and are converged to about 5%, except beside narrow peaks and in dips. Those at the Fermi level are averaged over about 0.1 eV, so beside a steep edge they take in its tail.", "The rest of the states lies in shells that aren't named, such as most elements' outer s, or in no orbital, as between the atoms. Most metals' empty p shells aren't projected on, so their neighbours' counts and shares take in part of that weight.", "The d shell of Pa is wide enough to take in part of the neighbours' states, so its weight in the filled states and at the Fermi level can be too high.", "These states are calculated without spin–orbit coupling, which would split Au 5d.", "The remaining notes are on the crystal's structure and ground state.", "Few compounds of Pa have been made, so a missing competing phase is likelier than usual.", "r²SCAN puts the magnetic metals Cr, Fe and Co too low in energy beside many of their compounds, so one that has been made can seem unstable, most of all where that element is among its competing phases.", "DFT can miss strong correlation in the 5f bands of protactinium, so the real states at the Fermi level may be quite different."], "structure": {"cell": {"a": 3.515, "b": 16.831, "c": 3.683}, "sites": [["Pa", "4c", 0, 0.0952, 0.25], ["Co", "4c", 0, 0.4456, 0.25], ["Au", "4c", 0, 0.2895, 0.25]], "relaxed_in": "r²SCAN", "starting_structure": "a calculated one from the Alexandria database"}, "values": {"filled_shells": {"Pa 6d": {"electrons_per_atom": 3.4, "centre_eV": -2.9, "lower_mark_eV": -5.6, "upper_mark_eV": -0.6}, "Pa 5f": {"electrons_per_atom": 1.6, "centre_eV": -1.59, "lower_mark_eV": -3.7, "upper_mark_eV": -0.2}, "Co 3d": {"electrons_per_atom": 7.8, "centre_eV": -2.11, "lower_mark_eV": -3.5, "upper_mark_eV": -1.0}, "Au 5d": {"electrons_per_atom": 9.6, "centre_eV": -4.7, "lower_mark_eV": -6.0, "upper_mark_eV": -2.8}}, "states_at_the_fermi_level_per_eV_per_atom": 0.72, "mean_states_per_eV_per_atom_in_ranges_from_the_fermi_level": {"−1.5 to 0 eV": 0.97, "−0.3 to 0 eV": 0.69, "0 to 0.3 eV": 0.83, "0 to 1.5 eV": 2.15}, "shares_at_the_fermi_level_percent": {"Pa 5f": 45, "Pa 6d": 24, "Co 3d": 14, "Au 5d": 2, "the rest": 15}, "states_at_the_fermi_level_per_eV_per_atom_of_its_element": {"Pa 6d": 0.51, "Pa 5f": 0.96, "Co 3d": 0.3, "Au 5d": 0.051}}, "ground_state": {"method": "r²SCAN", "program": "our DFT code", "energy_above_hull_meV_per_atom": 32, "magnetic_order": "none"}, "notes_on_the_results": {"notes": ["Within 1.5 eV of the Fermi level the density of states, per eV and atom and averaged over about 0.1 eV, is highest (4.25) at +1.15 eV. Within 1.5 eV of the Fermi level it is lowest (0.60) at −0.35 eV."]}, "run_times": {"this_property": ["Our DFT code, r²SCAN single point with density of states (6 atoms, 10×10×10 k-mesh, 6,498-point k-mesh for the density of states): 53 s on 16 vCPUs (Intel Xeon)."]}}